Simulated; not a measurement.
{"formula": "CrB4", "space_group": "Immm", "property": "electron–phonon coupling and superconductivity", "method": {"name": "An attempt at harmonic phonons and their coupling to the electrons by linear response in r²SCAN, without spin–orbit coupling", "program": "dft", "known_error": "In our tests, several metals that have been made had an imaginary phonon in PBEsol, and of the 48 that didn't, three had one in r²SCAN."}, "notes": ["The remaining notes are on the crystal's structure and ground state.", "A real form can lie above another if it is made at high pressure or temperature. DFT can also misrank two forms, as r²SCAN puts rutile above anatase, and hcp Co above bcc.", "r²SCAN puts the magnetic metals Cr, Fe and Co too low in energy beside many of their compounds, so one that has been made can seem unstable, most of all where that element is among its competing phases."], "caution": "The crystal's structure or ground state is in some doubt; see the notes after the results.", "structure": {"cell": {"a": 2.85, "b": 4.731, "c": 5.46}, "sites": [["Cr", "2a", 0, 0, 0], ["B", "8l", 0, 0.1961, 0.3422]], "relaxed_in": "r²SCAN", "starting_structure": "a calculated one from the Materials Project"}, "values": {"electron_phonon_coupling_lambda": null, "superconducting_temperature_K": null}, "ground_state": {"method": "r²SCAN", "program": "dft", "energy_above_hull_meV_per_atom": 9, "magnetic_order": "none"}, "notes_on_the_results": {"notes": ["No value is given. In r²SCAN it has an imaginary harmonic phonon, of 19.5i meV at q = (0, 0, 1) in the reciprocal axes of the cell that is given. The crystal may distort, or be held by its atoms' own motion, or the functional may be wrong. In that phonon, B has 100% of the atoms' mean square displacement. That displacement is 54% along b and 46% along c. Of the mean square motion between B and its nearest neighbours (B), nearly all is across the bonds. The run stops at the first phonon past about 2.5i meV, so any that it hadn't reached may be more strongly imaginary. There were 2 runs, in which the phonons' mesh, the k-points and the Fermi surface's mesh stood for supercells of the following widths. At 13, 39 and 104 Å, some phonons came out imaginary between the calculated wavevectors. At 16, 33 and 98 Å, a calculated phonon was imaginary, at 19.5i meV.", "The remaining notes are on the crystal's structure and ground state.", "The crystal lies 9 meV per atom above another structure of this formula, one from the Materials Project in space group Pnnm."]}, "run_times": {"this_property": ["r²SCAN single point, 2 runs (5 atoms): 6 s (256 k-points) and 12 s (2,592 k-points) on 4 vCPUs (AMD EPYC).", "r²SCAN relaxation (5 atoms, 1,215 k-points, 4 steps): 9 s on 4 vCPUs (AMD EPYC).", "r²SCAN DFPT electron–phonon coupling with its ground state, Boltzmann resistivity and Eliashberg equations, stopped early after an imaginary phonon, 2 runs (5 atoms): 4.3 min (864 k-points, 108-point q-mesh) and 54 min (1,215 k-points, 45-point q-mesh) on 60 vCPUs (Intel Xeon).", "Together these used 59 vCPU-hours."]}}